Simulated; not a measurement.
{"formula": "K3NaTh2O6", "space_group": "C2/c", "property": "lattice thermal conductivity", "of": {"temperature_K": 300}, "method": {"name": "the phonons' Boltzmann equation with three-phonon, four-phonon and isotope scattering, and wave-like tunnelling between branches, on forces from r²SCAN", "program": "The DFT code, phono3py 4.13 and FourPhonon 1.3, with our own scripts for the force constants", "known_error": "In our test of r²SCAN near 300 K on 44 crystals that are bonded in three dimensions, it lay typically 13% above single crystals' measured values and 50% above polycrystals', and one in ten was off by a factor of 2."}, "notes": ["The conductivity is a mean over directions, for the perfect lattice as it is at 0 K, whether or not that survives to this temperature.", "The force constants were fitted to the forces in 70 randomly displaced supercells, with Born charges found by perturbation theory with r²SCAN.", "The strongest bonds set the cubic forces' share, which says little of a loosely held atom.", "The carriers' medians are weighted by the heat that each mode carries, and that of the free path needn't be the product of the other two. These medians follow whichever modes still carry the heat, so more scattering can raise them.", "Branches are counted from the lowest at each wavevector.", "The phonons' mesh has 210 wavevectors, and a listed mode's share of the heat is that of all its equivalent wavevectors together. The modes nearest Γ also stand for the longer waves that the mesh misses, so their shares, and those of the lowest frequencies, depend on the mesh.", "Tunnelling between branches is in the conductivity, and is left out of the shares of the heat and of the medians.", "An element's sites are numbered in the order in which the structure lists them.", "Wavevectors q are in the reciprocal axes of the conventional cell.", "The vibrations are calculated without spin–orbit coupling, which can shift them with such heavy atoms.", "The remaining notes are on the crystal's structure and ground state.", "The gap in r²SCAN is typically 20 to 30% too narrow, by our tests.", "With spin–orbit coupling a gap in r²SCAN is usually too narrow, so it needn't be nearer the real one than the gap without."], "values": {"conductivity_W_per_m_K": 1.7, "conductivity_by_axis_W_per_m_K": {"a": 1.9, "b": 1.9, "c": 1.4}, "isotopically_pure_conductivity_W_per_m_K": 1.7, "conductivity_in_100_nm_grains_W_per_m_K": 1.4, "conductivity_by_axis_within_one_100_nm_grain_W_per_m_K": {"a": 1.6, "b": 1.6, "c": 1.1}, "frequency_below_which_heat_is_carried_in_100_nm_grains_cm-1": {"50%": 51, "90%": 323}, "percent_of_heat_by_the_lowest_three_branches_in_100_nm_grains": 44, "lattice_thermal_diffusivity_mm2_per_s": 0.84, "isochoric_heat_capacity_MJ_per_m3_K": 2.06, "heat_carriers": {"median_free_path_nm": 16, "median_speed_km_per_s": 2.3, "median_lifetime_ps": 6.3, "percent_of_heat_capacity_that_carries_half_the_heat": 0.83}, "frequency_below_which_heat_is_carried_cm-1": {"50%": 47, "90%": 184}, "percent_of_heat_by_frequency_cm-1": {"0 to 50": 57, "50 to 100": 26, "100 to 150": 6, "150 to 200": 1, "200 to 250": 1, "250 to 300": 0, "300 to 350": 2, "350 to 400": 2, "over 400": 5}, "percent_of_heat_by_branch": {"1": 13, "2": 27, "3": 9, "4": 14, "5": 11, "6": 2, "7 to 72": 24}, "modes_that_carry_the_most_heat": [{"branch": 5, "at": "q = (0, 0, 1/3)", "equivalent_wavevectors": 2, "frequency_cm-1": 37, "speed_km_per_s": 3.9, "lifetime_ps": 18, "percent_of_heat": 4.3}, {"branch": 2, "at": "q = (0, 1/5, 1/3)", "equivalent_wavevectors": 4, "frequency_cm-1": 30, "speed_km_per_s": 2.8, "lifetime_ps": 20, "percent_of_heat": 3.5}, {"branch": 3, "at": "q = (0, 1/5, 0)", "equivalent_wavevectors": 2, "frequency_cm-1": 29, "speed_km_per_s": 4.7, "lifetime_ps": 16, "percent_of_heat": 3.0}, {"branch": 4, "at": "q = (1/7, 1/5, 0)", "equivalent_wavevectors": 4, "frequency_cm-1": 47, "speed_km_per_s": 4.3, "lifetime_ps": 7.1, "percent_of_heat": 2.6}, {"branch": 2, "at": "q = (1/7, 1/5, −1/3)", "equivalent_wavevectors": 4, "frequency_cm-1": 33, "speed_km_per_s": 2.7, "lifetime_ps": 17, "percent_of_heat": 2.6}, {"branch": 3, "at": "q = (1/7, 0, 0)", "equivalent_wavevectors": 2, "frequency_cm-1": 36, "speed_km_per_s": 4.6, "lifetime_ps": 9.7, "percent_of_heat": 2.5}, {"branch": 2, "at": "q = (1/7, 0, 0)", "equivalent_wavevectors": 2, "frequency_cm-1": 19, "speed_km_per_s": 2.4, "lifetime_ps": 32, "percent_of_heat": 2.4}, {"branch": 2, "at": "q = (1/7, 1/5, 0)", "equivalent_wavevectors": 4, "frequency_cm-1": 24, "speed_km_per_s": 2.4, "lifetime_ps": 20, "percent_of_heat": 2.2}], "heat_capacity_weighted_anharmonic_linewidth_percent_of_frequency": 3.9, "cubic_forces_at_classical_thermal_displacements_percent_of_harmonic": 17, "four_phonon_percent_of_heat_carrying_phonons_scattering": 14, "tunnelling_percent_of_conductivity": 18}, "structure": {"cell": {"a": 6.292, "b": 10.904, "c": 12.613, "beta": 99.54}, "sites": [["K", "4c", 0.25, 0.25, 0], ["K", "8f", 0.2326, 0.0776, 0.4998], ["Na", "4e", 0, 0.9164, 0.25], ["Th", "4e", 0, 0.2506, 0.25], ["Th", "4e", 0, 0.5833, 0.25], ["O", "8f", 0.0991, 0.4166, 0.1517], ["O", "8f", 0.151, 0.2671, 0.6521], ["O", "8f", 0.1503, 0.0995, 0.1527]], "relaxed_in": "r²SCAN", "starting_structure": "a measured one from the Crystallography Open Database"}, "ground_state": {"method": "r²SCAN", "program": "dft", "energy_above_hull_meV_per_atom": 3, "magnetic_order": "none"}, "notes_on_the_results": {"notes": ["The conductivity would be 17% higher without four-phonon scattering, and unchanged in the relaxation-time approximation.", "Our own correction for the longest sound waves, which phono3py's mesh samples poorly, gives 13% of the conductivity.", "The grains' walls are taken to scatter every phonon. The conductivity in grains includes 0.31 W/(m K) of tunnelling, which was calculated again with the walls' scattering added to the modes' widths. The values by axis within one grain include tunnelling.", "Tunnelling isn't calculated again for the mean values without four-phonon scattering and with one isotope of each element, but is held at 0.31 W/(m K).", "By the fitted force constants, the lowest optical mode at Γ is 40 cm⁻¹, moving the atoms mostly along a, with 81% of its kinetic energy on Th (41% on Th2 and 40% on Th1) and 12% on O; and the lowest mode of the waves that double the cell, at q = (0, 0, 1/2), is 24 cm⁻¹, with 69% of its kinetic energy on Th (35% on Th2 and 34% on Th1), 14% on K and 13% on O. Under 40 cm⁻¹ the fit can be off by tens of cm⁻¹, and can hide a weak instability. A mode can be low because its atoms are heavy, so these shares needn't show which atom is held most loosely.", "A separate calculation of its harmonic spectrum, by frozen waves, found no imaginary mode at its own wavevectors."]}, "run_times": {"this_property": ["Drawing of randomly displaced supercells: 3 s on 4 vCPUs (AMD EPYC).", "r²SCAN single point, 66 runs: from 6 s (96 atoms, 2 k-points) to 38 s (120 atoms, 4 k-points) on 16 vCPUs (AMD EPYC), summing to 19 min.", "r²SCAN single point, 8 runs (72 atoms, 2 k-points): 22 to 35 s each on 4 vCPUs (AMD EPYC), summing to 4.3 min.", "r²SCAN DFPT permittivity and Born charges with their ground state (24 atoms, 30 k-points, further k-points of its own for the field's response): 28 s on 16 vCPUs (AMD EPYC).", "phono3py and FourPhonon, phonon Boltzmann transport with three-phonon scattering and randomly sampled four-phonon processes, after a fit of force constants to given forces (24 atoms, 210 three-phonon q-points): 5.5 min on 16 vCPUs (Intel Xeon).", "Together these used 6.9 vCPU-hours."]}}